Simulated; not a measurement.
{"formula": "ZrNi3", "space_group": "P6_3/mmc", "property": "electric field gradients and quadrupole couplings", "method": {"name": "r²SCAN", "program": "our DFT code", "known_error": "In our tests on 74 crystals, 83 quadrupole couplings of various elements lay typically 10% from the measured ones, and within 25% four times in five, though small ones can be far off."}, "notes": ["The gradients are for atoms at rest. Vzz is the tensor's principal value of largest size. A coupling is the size of eQVzz/h, for the isotope's tabulated quadrupole moment Q (Stone, IAEA, INDC(NDS)-0833, 2021).", "The gradient at Ni is less sure than the known error says. In our repeats of gradients over 0.3 × 10²¹ V/m² that passed our other checks, our DFT code's and VASP's sizes differed by over a quarter at 17 of 48 sites of Ni and 12 of 44 of Ir, against 4% of all others."], "caution": "Some of these results are doubtful; see the notes after them.", "values": {"sites": {"Zr": {"Vzz_1e21_V_per_m2": -3.21, "asymmetry": 0.0, "isotope": "91Zr", "quadrupole_coupling_size_MHz": 13.7, "highest_NQR_line_MHz": 4.1}, "Ni": {"Vzz_1e21_V_per_m2": 3.3, "asymmetry": 0.9, "Vzz_axis": "at right angles to c (towards a neighbouring Zr)", "isotope": "61Ni", "quadrupole_coupling_size_MHz": 12.9, "highest_NQR_line_MHz": 7.29}}}, "structure": {"cell": {"a": 5.269, "c": 4.267}, "sites": [["Zr", "2c", "1/3", "2/3", 0.25], ["Ni", "6h", 0.8448, 0.6896, 0.25]], "relaxed_in": "r²SCAN", "starting_structure": "a measured one from the Crystallography Open Database"}, "ground_state": {"method": "r²SCAN", "program": "our DFT code", "energy_above_hull_meV_per_atom": 0, "magnetic_order": "none"}, "notes_on_the_results": {"notes": ["By Löwdin's projections, Ni's d orbitals hold 8.86 electrons, and dxy + dx²−y² − (dxz + dyz)/2 − dz² is +0.01, with z along the axis of Vzz. These counts move charge from anions to cations, so they compare only between sites with like neighbours, and to about 0.03 electron. A positive imbalance makes Vzz more positive, but uneven p orbitals, which aren't counted, often outweigh it.", "At Zr, a coarser mesh of k-points may change the gradient by up to a quarter, or by 0.04 × 10²¹ V/m² where it is small.", "Where the asymmetry is near 1, Vzz's sign and axis say little."]}, "run_times": {"this_property": ["Our DFT code, r²SCAN single point with electric field gradients (8 atoms, 4,864 k-points): 9 s on 16 vCPUs (AMD EPYC).", "Our DFT code, r²SCAN single point with electric field gradients (8 atoms, 2,160 k-points): 19 s on 4 vCPUs (AMD EPYC).", "Our DFT code, r²SCAN single point (8 atoms, 1,200 k-points): 31 s on 4 vCPUs (AMD EPYC).", "Together these used 5.7 vCPU-minutes."]}}